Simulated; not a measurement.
{"formula": "Cu2SnS2", "space_group": "Pm", "property": "electric field gradients and quadrupole couplings", "method": {"name": "r²SCAN", "program": "dft", "known_error": "In our tests on 74 crystals, 83 quadrupole couplings of various elements lay typically 10% from the measured ones, and within 25% four times in five, though small ones can be far off."}, "notes": ["The gradients are for atoms at rest. Vzz is the tensor's principal value of largest size. A coupling is the size of eQVzz/h, for the isotope's tabulated quadrupole moment Q (Stone, IAEA, INDC(NDS)-0833, 2021). A site's number counts its element's sites in the structure's order.", "Spin–orbit coupling is left out, which can move the gradients at and beside Sn. In our tests it moved some heavy elements' by next to nothing, and Bi's in Bi₂Se₃ by over half.", "The remaining notes are on the crystal's structure and ground state.", "r²SCAN puts Cu's and Ag's filled d levels too high, so such a compound's gap is typically 0.6 to 1.1 eV too narrow, and can close."], "values": {"sites": {"Cu1": {"Vzz_1e21_V_per_m2": 5.16, "asymmetry": 0.46, "Vzz_axis": "at 87° to its shortest bond (to S)", "isotope": "63Cu", "quadrupole_coupling_size_MHz": 27.4, "highest_NQR_line_MHz": 14.2}, "Cu2": {"Vzz_1e21_V_per_m2": 9.35, "asymmetry": 0.21, "Vzz_axis": "at 87° to its shortest bond (to S)", "isotope": "63Cu", "quadrupole_coupling_size_MHz": 49.7, "highest_NQR_line_MHz": 25.1}, "Sn": {"Vzz_1e21_V_per_m2": -12.8, "asymmetry": 0.15}, "S1": {"Vzz_1e21_V_per_m2": 4.54, "asymmetry": 0.56, "isotope": "33S", "quadrupole_coupling_size_MHz": 7.62, "highest_NQR_line_MHz": 4.0}, "S2": {"Vzz_1e21_V_per_m2": -4.77, "asymmetry": 0.79, "isotope": "33S", "quadrupole_coupling_size_MHz": 8.01, "highest_NQR_line_MHz": 4.41}}}, "structure": {"cell": {"a": 4.289, "b": 3.869, "c": 6.351, "beta": 109.23}, "sites": [["Cu", "1a", 0, 0, 0], ["Cu", "1b", 0.359, 0.5, 0.9006], ["Sn", "1a", 0.6546, 0, 0.4091], ["S", "1a", 0.4754, 0, 0.7646], ["S", "1b", 0.2089, 0.5, 0.2111]], "relaxed_in": "r²SCAN", "starting_structure": "a calculated one from the Alexandria database"}, "ground_state": {"method": "r²SCAN", "program": "dft", "energy_above_hull_meV_per_atom": 108, "magnetic_order": "none"}, "notes_on_the_results": {"notes": ["By Löwdin's projections, Cu1's d orbitals hold 9.80 electrons, and dxy + dx²−y² − (dxz + dyz)/2 − dz² is −0.03, with z along the axis of Vzz; Cu2's d orbitals hold 9.79 electrons, and dxy + dx²−y² − (dxz + dyz)/2 − dz² is −0.05, with z along the axis of Vzz. These counts move charge from anions to cations, so they compare only between sites with like neighbours, and to about 0.03 electron. A positive imbalance makes Vzz more positive, but uneven p orbitals, which aren't counted, often outweigh it."]}, "run_times": {"this_property": ["r²SCAN single point with electric field gradients (5 atoms, 400 k-points): 19 s on 4 vCPUs (AMD EPYC).", "r²SCAN single point (5 atoms, 400 k-points): 28 s on 4 vCPUs (AMD EPYC).", "Together these used 3.1 vCPU-minutes."]}}